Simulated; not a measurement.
{"formula": "Ca2As3", "space_group": "P2/c", "property": "refractive index and optical absorption", "method": {"name": "r²SCAN by independent particles, moved to HSE06's gap, without excitons, local fields, phonons or spin–orbit coupling", "program": "dft", "known_error": "In our tests on 54 crystals with direct gaps over 1.2 eV, it missed the refractive index measured below the gap by 3% on average, while Abbe numbers were about a quarter too high, and absorption near the edge was often only half the measured."}, "notes": ["Local fields, which are strong in a molecule or a molecular ion, would lower the index most along its bonds, and can halve the birefringence.", "Coordinates of k are in the reciprocal axes of the conventional cell."], "caution": "The crystal's structure or ground state is in some doubt; see the notes after the results.", "structure": {"cell": {"a": 11.997, "b": 5.825, "c": 18.099, "beta": 130.49}, "sites": [["Ca", "2e", 0, 0.0362, 0.25], ["Ca", "2f", 0.5, 0.0951, 0.25], ["Ca", "4g", 0.1349, 0.2615, 0.5105], ["Ca", "4g", 0.2393, 0.4536, 0.2488], ["Ca", "4g", 0.3748, 0.2448, 0.0005], ["As", "4g", 0.0755, 0.4566, 0.8412], ["As", "4g", 0.1614, 0.0484, 0.6738], ["As", "4g", 0.188, 0.2226, 0.0796], ["As", "4g", 0.2834, 0.27, 0.4213], ["As", "4g", 0.3961, 0.0991, 0.8447], ["As", "4g", 0.4543, 0.3951, 0.6661]], "relaxed_in": "r²SCAN", "starting_structure": "a calculated one from the Materials Project"}, "values": {"refractive_index_at_long_wavelengths": 3.73, "electronic_permittivity": 13.9, "refractive_index_at_589_nm": 3.78, "refractive_index_at_589_nm_by_polarisation": {"at 28° from a": 3.49, "along b": 3.82, "at 12° from c": 4.06}, "birefringence_at_long_wavelengths": 0.338, "birefringence_at_589_nm": 0.566, "abbe_number": null, "onset_of_direct_absorption_at_1_per_μm_eV": 1.06, "onset_above_band_gap_eV": 0.41, "onset_of_direct_absorption_at_10_per_μm_eV": 1.44, "direct_absorption_at_589_nm_per_μm": 33, "efficiency_of_an_ideal_solar_cell_0.5_μm_thick_by_direct_absorption_percent": 15.9}, "ground_state": {"method": "r²SCAN", "program": "dft", "energy_above_hull_meV_per_atom": 7, "magnetic_order": "none"}, "notes_on_the_results": {"notes": ["Every transition is moved up by 0.25 eV, which makes the least direct gap 0.91 eV, as in HSE06. The band gap in HSE06 is 0.65 eV, and without phonons nothing is absorbed between the two.", "The transition across r²SCAN's least direct gap, at the zone-boundary point k = (0.5, 0.5, 0), is forbidden or nearly so: its Kane energy 2|p|²/m is under 0.01 eV. The first transition at that point whose mean Kane energy is 1 eV or more lies 0.53 eV higher.", "The polarisations' onsets lie close together: their spread, from where one reaches 1 per μm to where all do, is 0.05 eV.", "Up to 8 eV, the mean ε₂, smoothed, has peaks of 13 at 1.8 eV and 14 at 2.7 eV.", "Light of 589 nm lies above the direct gap, so the index there is the real part of a complex one, which we haven't tested and which can change fast with the wavelength. The mean index doesn't rise from 656 nm to 486, where it is 4.06 and 3.63, so it has no Abbe number.", "Sunlight (AM1.5G) offers 61.1 mA/cm² above the band gap of 0.65 eV, of which a film 500 nm thick on a mirror, with no reflection at its front, absorbs 46.3 by direct transitions. With only the radiative loss of a perfect absorber with that gap, a film's efficiency would be 15.9%.", "The onsets share the error of HSE06's gap. In our tests on 27 semiconductors to which it gave under 1 eV, HSE06 missed the measured gap by 0.2 eV on average.", "The remaining notes are on the crystal's structure and ground state.", "In r²SCAN, a gap as narrow as this crystal's is often half the real one, or less."]}, "run_times": {"this_property": ["HSE06 single point with band energies (40 atoms, 6 k-points, bands at 8 k-points): 1.9 min on 32 vCPUs (AMD EPYC).", "r²SCAN single point with independent-particle optics, 2 runs (40 atoms, 36 k-points): 65 s (1 k-point for the optics, 138 empty bands) and 47 min (256 empty bands) on 16 vCPUs (AMD EPYC).", "Together these used 14 vCPU-hours."]}}